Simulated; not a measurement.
{"formula": "TbCoC", "space_group": "P4_2/mmc", "property": "Bader charges", "method": {"name": "r²SCAN, with Bader's analysis of the density", "program": "our DFT code", "known_error": "In our tests on ten compounds of lanthanides with 4f in the core, our DFT code's charge on the lanthanide was 0.03 to 0.08 e higher than VASP's, and no other element's differed by more."}, "notes": ["A Bader charge is not an oxidation state: in a salt it's usually smaller, and in an alloy it also counts how the atoms share the space.", "Our own script averages the atoms' charges, and gives any maximum of the density on a bond between two like atoms of a non-metal or metalloid to those atoms.", "Electrons between the atoms, as in an electride, count as an atom's unless the density has a maximum there.", "The remaining notes are on the crystal's structure and ground state.", "Tb is calculated as trivalent, with its 4f electrons held in the core, so their moment and levels are left out. Its PAW file is pslibrary's, regenerated with an added f projector that was set by agreement with VASP.", "r²SCAN can give a metal moments that are too large, or that the real one lacks, and can choose the wrong order."], "structure": {"cell": {"a": 3.634, "c": 6.982}, "sites": [["Tb", "2e", 0, 0, 0.25], ["Co", "2b", 0.5, 0.5, 0], ["C", "2c", 0, 0.5, 0]], "relaxed_in": "r²SCAN", "starting_structure": "a calculated one from the Materials Project"}, "values": {"mean_charges_e": {"Tb": 1.7, "Co": -0.06, "C": -1.64}, "mean_basin_volumes_Å3": {"Tb": 15.9, "Co": 16.8, "C": 13.4}}, "ground_state": {"method": "r²SCAN", "program": "our DFT code", "energy_above_hull_meV_per_atom": 0, "magnetic_order_without_4f_moments": "antiferromagnetic"}, "run_times": {"this_property": ["Our DFT code, r²SCAN single point with Bader charges (24 atoms, 245 k-points, spin-polarised): 43 s on 16 vCPUs (AMD EPYC)."]}}